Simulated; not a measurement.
{"formula": "Co(SCN)2", "space_group": "C2/m", "property": "orbital make-up of the electronic states", "method": {"name": "r²SCAN+rVV10, with Löwdin's projections of the states", "program": "our DFT code", "known_error": "In our tests on 61 crystals, our DFT code and VASP agreed within 0.05 eV on a centre and 1 point on a share nine times in ten, but another choice of orbitals often changes a share by 10 to 60% of itself, and typically moves a centre by 0.1 eV, or by 0.3 for an early metal's d and 0.7 for a metal's p."}, "notes": ["Our DFT code projects the states on free atoms' orbitals, made orthogonal by Löwdin's method, and our own script averages over energy, so counts and shares are approximate.", "A shell's centre is the mean energy of the middle 80% of its filled states, over all its element's atoms, and its marks are the means around their 10% and 90% points. Its count includes its share of the bonds, so a formally empty shell has one too.", "What a shell has below the lowest energy that is counted, as in the 2s bands of N, O and F, is left out, so its count can be short.", "Energies are from the valence-band top, and states are counted down to −12 eV. A shell may have gaps between its marks, so its centre is a mean and needn't be a level. Weight in a distant band can pull a mark far out, and the centre too.", "The shares of the highest filled and the lowest empty state are means over any states that are degenerate with them. Those within 0.3 eV can differ, since a flatter band nearby can outweigh that state.", "The rest of the states lies in shells that aren't named, such as most elements' outer s, or in no orbital, as between the atoms. Most metals' empty p shells aren't projected on, so their neighbours' counts and shares take in part of that weight.", "The remaining notes are on the crystal's structure and ground state.", "A real form can lie above another if it is made at high pressure or temperature. DFT can also misrank two forms, as r²SCAN puts rutile above anatase, and hcp Co above bcc.", "Without a U, the gap in r²SCAN+rVV10 of a compound with moments on an open d shell can be several times too narrow.", "r²SCAN+rVV10 can choose the wrong magnetic order, or give one to a crystal that really has none."], "caution": "The crystal's structure or ground state is in some doubt; see the notes after the results.", "structure": {"cell": {"a": 10.524, "b": 3.685, "c": 6.032, "beta": 105.55}, "sites": [["Co", "2a", 0, 0, 0], ["C", "4i", 0.2373, 0, 0.7856], ["N", "4i", 0.1363, 0, 0.8309], ["S", "4i", 0.3823, 0, 0.7325]], "relaxed_in": "r²SCAN+rVV10", "starting_structure": "a measured one from the Crystallography Open Database"}, "values": {"filled_shells": {"Co 3d": {"electrons_per_atom": 7.3, "centre_eV": -2.42, "lower_mark_eV": -5.1, "upper_mark_eV": -0.5}, "C 2p": {"electrons_per_atom": 2.1, "centre_eV": -4.97, "lower_mark_eV": -6.4, "upper_mark_eV": -3.1}, "N 2p": {"electrons_per_atom": 3.7, "centre_eV": -4.75, "lower_mark_eV": -7.7, "upper_mark_eV": -1.5}, "S 3p": {"electrons_per_atom": 4.2, "centre_eV": -3.44, "lower_mark_eV": -7.2, "upper_mark_eV": -0.7}}, "shares_within_0.3_eV_of_the_valence_band_top_percent": {"Co 3d": 52, "S 3p": 31, "N 2p": 11, "C 2p": 2, "the rest": 3}, "shares_within_0.3_eV_of_the_conduction_band_bottom_percent": {"Co 3d": 87, "C 2p": 5, "S 3p": 4, "N 2p": 1, "the rest": 2}, "shares_of_the_highest_filled_state_percent": {"Co 3d": 57, "S 3p": 29, "N 2p": 10, "C 2p": 2, "the rest": 1}, "shares_of_the_lowest_empty_state_percent": {"Co 3d": 88, "C 2p": 6, "S 3p": 2, "N 2p": 1, "the rest": 3}}, "ground_state": {"method": "r²SCAN+rVV10", "program": "our DFT code", "energy_above_hull_meV_per_atom": 366, "magnetic_order": "antiferromagnetic"}, "notes_on_the_results": {"notes": ["The remaining notes are on the crystal's structure and ground state.", "Started from a learned potential's guess instead, DFT relaxes the crystal into another form, with space group P-1 and 15.14 Å³ per atom, which is 9 meV per atom lower.", "Another structure of this formula, in space group C2/m too, with much the same sites but 7% smaller in volume, lies 6 meV per atom below the crystal."]}, "run_times": {"this_property": ["Our DFT code, r²SCAN+rVV10 single point with density of states (28 atoms, 90 k-points, 440-point k-mesh for the density of states, spin-polarised): 96 s on 16 vCPUs (AMD EPYC)."]}}